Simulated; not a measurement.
{"formula": "TeSO4", "space_group": "Cc", "property": "dielectric response", "method": {"name": "r²SCAN perturbation theory, at 0 K", "program": "dft", "known_error": "In our tests against measurements, in r²SCAN, electronic permittivities of main-group and closed-shell compounds were typically 4% too high (65 crystals), and static ones under 20 were 4% off (85, mostly measured at room temperature)."}, "notes": ["The indices and the reflectance, at normal incidence, hold well below the gap and above the vibrations, and the polarisability is by Clausius and Mossotti's relation. A single permittivity is a mean over directions, and the single index and the reflectance follow from the mean electronic permittivity. The principal indices are listed lowest first, and the birefringence is their spread.", "Tensors have x along a and y in the plane of a and b, and a Born tensor is that of the atom at its site's listed position, with a row for each direction of the field. An element's sites are numbered in the structure's order.", "The listed frequencies are harmonic, at Γ and transverse, with each degenerate set given once. Stability away from Γ wasn't calculated.", "The static permittivity is for a cell that keeps its shape, so it leaves out any part from a piezoelectric strain.", "The values leave out spin–orbit coupling.", "The remaining notes are on the crystal's structure and ground state.", "The gap in r²SCAN is typically 20 to 30% too narrow, by our tests.", "With spin–orbit coupling a gap in r²SCAN is usually too narrow, so it needn't be nearer the real one than the gap without."], "caution": "Some of these results are doubtful; see the notes after them.", "values": {"static_permittivity": 16.5, "electronic_permittivity": 3.96, "ionic_permittivity": 12.5, "refractive_index": 1.99, "principal_refractive_indices": [1.82, 2.052, 2.085], "birefringence": 0.265, "reflectance_below_the_gap": 0.109, "electronic_polarisability_Å3_per_formula_unit": 10.7, "static_permittivity_tensor": [[16.6, 0, 9.4], [0, 17.2, 0], [9.4, 0, 15.7]], "electronic_permittivity_tensor": [[3.89, 0, 0.51], [0, 4.21, 0], [0.51, 0, 3.77]], "born_charges_e": [{"site": "Te", "mean": 5.27, "tensor": [[4.97, -0.58, 1.01], [-0.25, 5.65, 0.34], [0.75, 0.92, 5.18]]}, {"site": "S", "mean": 2.94, "tensor": [[3.64, -0.2, 0.63], [0.85, 3.17, -1.46], [1.3, -0.61, 2.01]]}, {"site": "O1", "mean": -1.92, "tensor": [[-0.97, -0.34, 0.1], [0.17, -3.82, -0.51], [0.18, -0.15, -0.98]]}, {"site": "O2", "mean": -2.05, "tensor": [[-4.24, 0.06, -0.24], [-1.19, -0.88, -0.07], [-1.9, 0, -1.04]]}, {"site": "O3", "mean": -1.92, "tensor": [[-2.07, -0.22, -2.22], [-0.33, -0.95, -1.03], [-1.22, -0.24, -2.75]]}, {"site": "O4", "mean": -2.31, "tensor": [[-1.32, 0.62, 0.73], [0.34, -3.18, -0.87], [0.88, -1.17, -2.42]]}], "infrared_active_frequencies_cm-1": [78, 84, 105, 109, 122, 132, 135, 163, 173, 181, 199, 222, 226, 249, 285, 303, 314, 405, 429, 434, 456, 498, 505, 596, 599, 612, 629, 644, 739, 934, 936, 1024, 1028], "permittivity_that_each_adds": [2.75, 0.06, 0.01, 0.74, 0.18, 0.5, 0.24, 0.02, 0.12, 1.41, 0.21, 0.07, 2.37, 0.53, 0.95, 0.02, 0.06, 0.0, 0.07, 0.17, 0.39, 0.0, 0.08, 0.58, 0.0, 0.46, 0.04, 0.08, 0.13, 0.01, 0.12, 0.12, 0.02], "other_optical_frequencies_cm-1": [], "highest_polar_longitudinal_frequency_cm-1": 1086}, "structure": {"cell": {"a": 7.761, "b": 12.311, "c": 4.414, "beta": 120.8}, "sites": [["Te", "4a", 0, 0.1126, 0], ["S", "4a", 0.0228, 0.3736, 0.2621], ["O", "4a", -0.0015, 0.2534, 0.3208], ["O", "4a", 0.2083, 0.368, 0.1815], ["O", "4a", 0.3569, 0.0963, 0.401], ["O", "4a", 0.4788, 0.451, 0.8715]], "relaxed_in": "r²SCAN", "starting_structure": "a calculated one from the Alexandria database"}, "ground_state": {"method": "r²SCAN", "program": "dft", "energy_above_hull_meV_per_atom": 90, "magnetic_order": "none"}, "notes_on_the_results": {"notes": ["The k-mesh may be coarse for the vibrations. It wasn't refined further, since a small error in their forces would change the static permittivity by under 4%.", "Of the 12.5 that the ions add to the mean permittivity, 2.75 comes from the vibration at 78 cm⁻¹ (kinetic energy 70% O, 20% S and 11% Te), 2.37 from that at 226 cm⁻¹ (73% O, 17% Te and 11% S) and 1.41 from that at 181 cm⁻¹ (63% O, 20% Te and 17% S). The polar vibrations' mean frequency, weighted by what each adds and taken over inverse squares, is 133 cm⁻¹.", "The lowest optical vibration's kinetic energy is 70% O, 20% S and 11% Te, and the highest one's 68% O and 32% S."]}, "run_times": {"this_property": ["r²SCAN DFPT Γ-point phonons, permittivity and Born charges with their ground state (12 atoms, 54 k-points, further k-points of its own for the field's response): 22 s on 16 vCPUs (AMD EPYC)."]}}